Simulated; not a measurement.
{"formula": "Cs2AgBiBr6", "space_group": "Fm-3m", "property": "relaxed structure and ground state", "method": {"name": "PBEsol", "program": "VASP 6.6.1", "in_general": "The crystal is relaxed with density functional theory in VASP, a plane-wave PAW code, using PBEsol, a GGA functional, with spin. DFT starts from a learned potential's guess (PET-MAD or PET-OMat) where that lies near the starting structure, and from the starting structure too where the guess goes far. A few collinear magnetic orders are tried wherever a moment survives, and the relaxation keeps the starting symmetry unless such an order lowers it. All this is at 0 K, for perfectly ordered crystals, without zero-point energy, spin–orbit coupling, a Hubbard U or long-range dispersion forces. VASP gives the energies, forces and stresses, and our own optimiser moves the atoms and the cell, with the stress corrected for the finite cutoff.", "caveats": ["Spin–orbit coupling, which is left out, may narrow or close this gap. In our tests on 266 insulators with bismuth, pooled over methods from PBE and r²SCAN to hybrids and G₀W₀, it took 0.45 eV off the gap in the median, and up to 1.7."]}, "structure": {"cell": {"a": 11.183}, "sites": [["Cs", "8c", 0.25, 0.25, 0.25], ["Ag", "4a", 0, 0, 0], ["Bi", "4b", 0.5, 0.5, 0.5], ["Br", "24e", 0.246, 0, 0]], "relaxed_in": "PBEsol", "starting_structure": "a calculated one from the Materials Project", "before_relaxation": {"space_group": "Fm-3m", "cell": {"a": 11.488}, "sites": [["Cs", "8c", 0.25, 0.25, 0.25], ["Ag", "4a", 0, 0, 0], ["Bi", "4b", 0.5, 0.5, 0.5], ["Br", "24e", 0.2492, 0, 0]]}}, "values": {"volume_Å3_per_atom": 34.96, "density_g_per_cm3": 5.04, "formation_energy_eV_per_atom": -1.124, "band_gap_eV": 1.09, "least_direct_gap_eV": 2.22, "magnetic_order": "none"}, "notes_on_the_results": {"notes": ["Relaxed Cs₂AgBiBr₆: space group Fm-3m, 10 atoms in the primitive cell, 34.96 Å³ per atom, 5.04 g/cm³", "Neighbours: Cs has 12 Br at 3.95 Å [CsBr₁₂ cuboctahedron]. Ag has 6 Br at 2.75 Å [AgBr₆ octahedron]. Bi has 6 Br at 2.84 Å [BiBr₆ octahedron]. Br has 1 Ag at 2.75 Å, 1 Bi at 2.84 Å (Ag–Br–Bi 180°) and 4 Cs at 3.95 Å.", "Formation energy: −1.124 eV per atom, from bcc Cs (space group Im-3m), fcc Ag (space group Fm-3m), rhombohedral Bi (space group R-3m) and solid Br₂ (space group Cmce).", "Magnetism: no moments survive from a start with parallel spins.", "Band gap (PBEsol): 1.09 eV, indirect, from X to L. The least direct gap is 2.22 eV, at a point near k = (0.71, 0.5, 0.29). Spin–orbit coupling, which is left out, may narrow or close this gap. In our tests on 266 insulators with bismuth, pooled over methods from PBE and r²SCAN to hybrids and G₀W₀, it took 0.45 eV off the gap in the median, and up to 1.7. Here k is in the reciprocal axes of the conventional cell."]}, "run_times": {"this_calculation": ["VASP, PBEsol single point, 2 runs (10 atoms): 25 s (16 k-points, spin-polarised, light settings) and 26 s (4×4×4 k-mesh) on 16 vCPUs (AMD EPYC).", "The learned potential PET-OMat, finite-difference Hessian to precondition DFT's relaxation (10 atoms): 12 s on 4 vCPUs (AMD EPYC).", "VASP, PBEsol relaxation (10 atoms, 16 k-points, 4 steps): 55 s on 16 vCPUs (AMD EPYC).", "VASP, PBEsol single point with band energies (10 atoms, 3×3×3 k-mesh, bands at 82 k-points): 2.6 min on 16 vCPUs (AMD EPYC).", "Together these used 71 vCPU-minutes."]}}